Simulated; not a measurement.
{"fragment": "CH2", "formula": "CH2", "face": "W(110)", "about": "Part of a network of reactions for the thermal atomic layer deposition of W on itself. The slab was cut from the crystal at rev-vdW-DF2's lattice (a = 3.172 Å), and is 6.7 Å thick, with its lowest 50% of atoms held. In rev-vdW-DF2's tests of this slab with Cl, CO and an adatom, a finer k-mesh than the energies' moved an energy of adsorption by up to 0.04 eV (2.1%), a wider cell (where the site was the same) by 0.010 eV (0.5%), and more held layers by 0.02 eV (0.8%), where the percentages are of those energies' mean size.", "method": "Plane-wave PAW DFT. rev-vdW-DF2 made the structures and vibrations, from starts that learned potentials proposed, and r²SCAN+rVV10, optB88-vdW and RPBE are single points on those structures. optB88-vdW is close kin to rev-vdW-DF2, so their agreement shows little, and RPBE has no dispersion, so it binds large fragments too weakly. A star marks what is adsorbed. Each fragment is alone in its cell on a clean face, where a film that grows is crowded and rough. Energies are electronic, with no zero-point energy unless they say so. The slab is W64, with its lowest 32 atoms held, in a cell of 1.14 nm² by 22.5 Å, with a dipole correction. Its k-mesh is 3×3 for structures and 3×3 for energies, which are extrapolated from a Gaussian smearing of 0.2 eV. Each energy had a search for lower electronic states. rev-vdW-DF2's also tested for a magnet, and the other methods have spin only where it found one. Free molecules and solids were relaxed in rev-vdW-DF2 too, in cells and meshes of their own, and each method has one cutoff for them and the slab. Atoms count as bonded within 1.22 times the sum of their covalent radii plus 0.1 Å, and hollows of different stacking aren't told apart. Wavenumbers are with the slab held still, so by the reduced mass the stretch of a bond to one of its atoms is too low, by up to about half where that atom is much the lighter.", "search": "The learned potential PET-MAD relaxed 32 starts, which were made by docking it at random sites. It then tried 16 changes to the lowest. Another learned potential relaxed 96 more starts. DFT relaxed 4 of the proposed structures.", "known_errors": ["Against 9 binding energies of H, O and small molecules on Ru, Rh and Ir, derived from measurements, the mean absolute error was 0.33 eV (29% of the mean size) in rev-vdW-DF2, 0.49 (43%) in r²SCAN+rVV10, 0.33 (29%) in optB88-vdW and 0.29 (25%) in RPBE. In rev-vdW-DF2, all of them were too strong. RPBE's error is mostly that of NH₃ and two alkanes, which it binds too weakly or not at all. In rev-vdW-DF2, 7 differences between them of over 0.2 eV (0.61 on average) were 25% off, and 100% had the right sign. So rev-vdW-DF2 missed our pass mark (0.2 eV and 25%, with differences under 50% off and 85% right in sign). Trends between faces are barely tested. No measured case had a halogen, a precursor or a large ligand, or was on Mo or a compound.", "A random 75 early fragments were searched again, about three times as hard and from another seed. In rev-vdW-DF2 that found a state over 0.1 eV lower (3% of a mean formation energy) in 6 of them, by at most 0.8 eV. The larger ones among them had had about 50 to 65 starts on PET-MAD, where later ones have 112."], "formation_energy_eV": {"reaction": "CH4(g) → CH2* + H2(g)", "rev-vdW-DF2": 0.04, "r²SCAN+rVV10": -0.04, "optB88-vdW": 0.13, "RPBE": 0.52, "range": "0.56 eV, 307% of their mean size (0.17 eV without RPBE)", "signs": "differ"}, "in_rev-vdW-DF2": {"bonded": "C to 3 W; H to 1 W", "bonds_to_the_slab_Å": {"C1–W(s)": [2.21, 2.21, 2.22], "H3–W(s)": [1.96]}, "own_bonds_Å": {"C1–H2": 1.1, "C1–H3": 1.18}, "bader_charge_e": -0.83, "bader_charges_e": {"C1": -0.87, "H2": 0.09, "H3": -0.04}, "work_function_eV": {"clean": 5.02, "with_it": 4.84}, "d_band_centre_of_the_bonded_atoms_when_clean_eV": 0.0, "largest_move_of_a_slab_atom_Å": 0.07, "wavenumbers_cm-1": "293 297 393 523 624 650 1462 2156 2994", "poses_and_their_eV_above_it_on_the_structures_mesh": [["C to 3 W; H to 1 W", 0.0], ["C to 3 W; H to 1 W", 0.05]], "structure_Å": "C1 0.00 0.00 1.45; H2 0.46 -0.32 2.39; H3 -0.89 0.63 1.90; W(s) -1.39 0.98 0.03; W(s) -0.43 -1.66 0.04; W(s) 1.42 0.96 0.04"}, "run_times": ["a search for a fragment's poses with the learned potential PET-MAD (67 atoms): 98 s on 16 vCPUs (AMD EPYC).", "relaxations with a learned potential, and not DFT (67 atoms): 10 s on one shared H100.", "rev-vdW-DF2 relaxation of a slab, 5 runs (64 to 67 atoms): 78 to 233 s each on 16 vCPUs (AMD EPYC, Intel Xeon).", "rev-vdW-DF2 single point on a slab, with a search for lower electronic states, 3 runs (64 to 67 atoms): 35 to 337 s each on 16 vCPUs (AMD EPYC).", "r²SCAN+rVV10 single point on a slab, with a search for lower electronic states, 2 runs (64 to 67 atoms): 196 to 210 s each on 16 vCPUs (Intel Xeon).", "optB88-vdW single point on a slab, with a search for lower electronic states, 2 runs (64 to 67 atoms): 59 to 75 s each on 16 vCPUs (AMD EPYC).", "RPBE single point on a slab, with a search for lower electronic states, 2 runs (64 to 67 atoms): 36 to 186 s each on 16 vCPUs (AMD EPYC, Intel Xeon).", "rev-vdW-DF2 force constants of an adsorbate by finite differences in the DFT code (67 atoms): 645 s on 16 vCPUs (Intel Xeon)."]}